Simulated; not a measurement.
{"formula": "C6H5FN2O4", "space_group": "Pc", "property": "effective masses", "method": {"name": "r²SCAN+rVV10 without spin–orbit coupling or phonons, as the bare bands' conductivity masses, averaged over each edge's carriers at 300 K", "program": "The DFT code and BoltzTraP2 26.3.1"}, "notes": ["A carrier's mass is the harmonic mean over directions.", "The distance to the next band is the least at one k-point, among the states within 0.1 eV of the edge.", "A density-of-states mass gives the effective density of states at 300 K, and can lie under the conductivity mass where a band isn't parabolic.", "Values are capped at 50 mₑ. A heavier mass is only rough, and the interpolation's noise can make it far too light.", "Coordinates of k are in the reciprocal axes of the conventional cell.", "The remaining notes are on the crystal's structure and ground state.", "In a crystal of molecules, the gap in r²SCAN+rVV10 was typically 35 to 45% narrower than by G₀W₀ in our tests."], "caution": "The crystal's structure or ground state is in some doubt; see the notes after the results.", "structure": {"cell": {"a": 6.574, "b": 5.096, "c": 11.563, "beta": 85.55}, "sites": [["C", "2a", 0, -0.0325, 0], ["C", "2a", 0.0588, 0.2309, 0.5889], ["C", "2a", 0.1339, 0.2333, 0.3196], ["C", "2a", 0.2969, 0.1504, 0.8867], ["C", "2a", 0.4364, 0.0475, 0.2055], ["C", "2a", 0.4365, 0.1496, 0.7951], ["H", "2a", -0.0083, 0.164, 0.0372], ["H", "2a", 0.2678, 0.378, 0.1693], ["H", "2a", 0.2963, 0.3007, 0.9526], ["H", "2a", 0.8474, 0.0818, 0.4759], ["H", "2a", 0.9758, 0.3635, 0.7408], ["O", "2a", 0.1947, 0.3918, 0.5673], ["O", "2a", 0.5503, 0.0635, 0.1175], ["O", "2a", 0.9492, 0.2113, 0.6874], ["O", "2a", 0.9994, 0.4036, 0.3305], ["N", "2a", 0.1447, 0.0341, 0.3987], ["N", "2a", 0.2793, 0.2299, 0.2291], ["F", "2a", 0.5764, 0.3394, 0.7842]], "relaxed_in": "r²SCAN+rVV10", "starting_structure": "a measured one from the Crystallography Open Database"}, "values": {"electron_mass_mₑ": 5.0, "electron_masses_by_direction_mₑ": {"along c": 1.8, "along b": 28, "normal to the bc plane": "over 50"}, "electron_density_of_states_mass_mₑ": 12, "effective_density_of_conduction_states_at_300_K_per_cm3": 1.1e+21, "conduction_bottom_at": "zone-boundary point k = (0.5, 0.5, 0)", "distance_to_the_next_conduction_band_eV": 0.02, "hole_mass_mₑ": 10, "hole_masses_by_direction_mₑ": {"along c": 7.0, "along b": 7.3, "normal to the bc plane": "over 50"}, "hole_density_of_states_mass_mₑ": 8.7, "effective_density_of_valence_states_at_300_K_per_cm3": 6.5e+20, "valence_top_at": "Γ", "distance_to_the_next_valence_band_eV": 0.0}, "ground_state": {"method": "r²SCAN+rVV10", "program": "dft", "energy_above_hull_meV_per_atom": 210, "magnetic_order": "none"}, "notes_on_the_results": {"notes": ["Electrons, whose edge lies at the zone-boundary point k = (0.5, 0.5, 0): 1.78 mₑ along c, 28.4 along b and 140 normal to the bc plane, with a harmonic mean of 4.96. Their density-of-states mass, with all bands and valleys, is 12.5 mₑ. At the edge's own wavevector, the next band lies 0.19 eV higher. Among the states within 0.1 eV of the edge, that vertical distance falls to about 0.02 eV.", "Holes, whose edge lies at Γ: 6.99 mₑ along c, 7.33 along b and 58 normal to the bc plane, with a harmonic mean of 10.1. Their density-of-states mass, with all bands and valleys, is 8.75 mₑ. At the edge's own wavevector, the next band lies 0.10 eV lower. Among the states within 0.1 eV of the edge, that vertical distance falls to zero.", "The remaining notes are on the crystal's structure and ground state.", "The crystal's relaxation moved far from the starting structure."], "on_the_method": {"known_error": "We have no test on crystals of molecules or on bands as narrow as its electrons' and holes', whose masses depend strongly on the functional, and whose real carriers often hop as small polarons."}}, "run_times": {"this_property": ["r²SCAN+rVV10 single point with band energies, 7 runs (36 atoms, 24 k-points): from 6 s (bands at 1 k-point) to 46 s (bands at 320 k-points) on 16 vCPUs (AMD EPYC), summing to 3.0 min.", "BoltzTraP2, band interpolation and Boltzmann transport (36 atoms, 4 bands, 599 irreducible k-points): 16 s on 4 vCPUs (Intel Xeon).", "Together these used 50 vCPU-minutes."]}}